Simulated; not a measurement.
{"material": "amorphous C₆₇H₃₃ at 2.518 g/cm³", "nominal_atomic_percent": {"C": 67.0, "H": 33.0}, "how_its_cells_were_made": "Learned potentials (NEPs) cooled 6 melts of about 129 atoms (starting temperature 4000 K) at 8.8 to 35 K/ps, at the stated density. Of several coolings of each, the amorphous one of lowest energy was annealed by the learned potential PET-MAD. The amorphous ones were 6 from NEP89. VASP, in r²SCAN+rVV10 without spin, then relaxed each glass's atoms at 0 K. Springs hindered gas molecules from forming while it was hot. The density is an input. So fast a quench leaves far more dangling bonds than a real film has, and the composition may really crystallise or unmix.", "cell": "Number 1 of 6. One cell's values scatter about the glass's.", "atoms_in_the_cell": {"C": 86, "H": 42}, "structure": {"method": "A learned potential's quench, last relaxed in r²SCAN+rVV10 by our DFT code.", "cubic_cell_side_angstrom": 8.917, "positions_angstrom": {"C": [[2.32, 7.11, 6.79], [2.06, 2.76, 3.11], [0.94, 2.38, 0.07], [4.73, 5.5, 5.55], [0.45, 3.81, 8.8], [1.6, 6.0, 0.41], [1.55, 0.45, 4.82], [8.33, 4.31, 5.05], [5.76, 4.69, 8.55], [1.61, 0.22, 8.15], [8.14, 8.23, 5.78], [3.09, 7.94, 2.57], [8.14, 0.86, 5.84], [2.43, 2.49, 0.63], [4.83, 1.91, 0.08], [4.01, 6.33, 4.6], [0.9, 3.43, 3.14], [6.39, 1.06, 3.86], [8.9, 7.57, 6.96], [0.34, 1.34, 4.94], [2.85, 4.0, 5.04], [1.17, 0.88, 1.8], [2.72, 8.01, 1.12], [1.41, 8.69, 0.78], [3.46, 1.74, 8.76], [8.31, 1.5, 7.24], [1.35, 7.98, 7.25], [4.22, 2.33, 4.38], [5.79, 0.21, 5.9], [4.55, 7.52, 2.71], [4.6, 8.92, 4.87], [8.45, 4.1, 1.03], [7.88, 8.36, 0.94], [4.01, 4.14, 5.9], [5.77, 8.25, 2.13], [8.18, 5.35, 6.08], [8.76, 3.05, 2.13], [0.13, 1.78, 1.24], [3.97, 8.73, 7.44], [7.25, 1.53, 8.38], [4.8, 2.86, 5.62], [6.66, 7.43, 1.22], [6.27, 7.49, 4.34], [0.83, 1.49, 7.78], [0.25, 6.06, 6.8], [4.86, 1.13, 3.87], [5.26, 0.38, 7.25], [3.64, 4.38, 7.33], [8.89, 7.64, 4.63], [0.61, 4.59, 4.09], [6.9, 5.68, 6.3], [0.36, 6.42, 0.91], [6.31, 2.8, 5.57], [4.79, 7.53, 4.2], [6.66, 8.58, 3.34], [6.64, 7.88, 5.74], [6.73, 1.31, 5.31], [2.74, 6.69, 0.51], [5.27, 2.75, 1.21], [6.23, 4.09, 3.26], [3.68, 7.44, 6.93], [7.77, 0.95, 0.81], [2.32, 1.82, 2.0], [3.92, 5.93, 0.3], [1.69, 5.76, 6.43], [5.77, 1.24, 8.19], [7.1, 6.07, 1.89], [6.09, 5.11, 5.39], [5.32, 4.25, 1.04], [2.74, 6.16, 4.24], [8.32, 5.54, 1.25], [2.18, 4.64, 7.35], [6.18, 4.88, 2.17], [1.7, 4.66, 8.76], [6.24, 6.89, 6.81], [1.9, 5.1, 4.92], [3.04, 0.64, 8.03], [4.78, 6.43, 6.83], [6.8, 4.05, 4.65], [4.57, 5.44, 7.99], [2.61, 3.97, 0.83], [1.19, 8.04, 4.29], [0.19, 7.84, 0.95], [2.07, 7.18, 3.41], [3.05, 3.0, 4.1], [3.9, 4.76, 1.2]], "H": [[8.28, 2.54, 6.93], [7.46, 3.78, 0.73], [6.0, 3.82, 7.94], [1.41, 6.65, 2.73], [4.49, 2.17, 6.42], [3.64, 0.12, 5.32], [7.25, 2.59, 8.62], [8.81, 3.92, 7.88], [4.58, 2.58, 2.02], [5.54, 3.28, 3.19], [3.76, 5.01, 2.25], [3.54, 8.58, 0.72], [2.26, 0.95, 4.19], [5.49, 0.21, 1.55], [2.04, 4.17, 1.72], [0.11, 5.76, 7.83], [4.64, 6.5, 2.38], [6.06, 7.22, 0.34], [4.51, 0.89, 2.89], [6.65, 5.31, 8.59], [6.85, 1.79, 3.21], [7.71, 8.51, 3.08], [8.51, 6.71, 4.26], [6.68, 3.1, 6.54], [8.63, 3.4, 5.56], [7.49, 6.37, 2.86], [1.75, 3.73, 6.91], [3.79, 3.45, 7.85], [2.03, 0.39, 5.79], [0.74, 2.3, 5.26], [7.02, 1.2, 1.54], [6.65, 6.53, 4.07], [3.04, 0.01, 2.97], [6.56, 7.27, 7.76], [7.84, 2.93, 2.7], [6.23, 2.43, 1.56], [0.31, 5.39, 3.42], [8.84, 1.49, 3.96], [1.42, 1.93, 6.98], [3.25, 1.32, 2.16], [0.86, 0.38, 2.7], [8.29, 7.73, 7.84]]}}, "density": {"method": "It's an input.", "g_per_cm3": 2.52}, "pressure": {"method": "The static pressure at that density, in r²SCAN+rVV10 by our DFT code.", "known_error": "It was within 1.5 GPa of VASP's in 19 films. It depends on the quench, and isn't a prediction of a deposited film's stress.", "caution": "Some of these results are doubtful; see the notes after them.", "gpa": 18.3, "notes_on_the_results": {"caution": ["At this density the quenched network is strongly compressed, so the values below aren't those of a film that is free of stress."]}}, "thermal_conductivity": {"method": "Calculated by the harmonic theory of Allen and Feldman, in r²SCAN+rVV10 without spin, by our plane-wave PAW DFT code. That relaxed the cell's atoms again at its volume, to 0.003 eV/Å, and found its force constants by perturbation theory, at 500 eV and the k-point (¼, ¼, ¼). They were interpolated to 4×4×4 wavevectors. The long-ranged forces of the Born charges are left out in this cell, where the filled and empty levels at that k-point, which may be a defect's, lie within 0.5 eV, and the levels there are smeared by 0.05 eV. A mode's diffusivity sums its couplings to the others by the heat flux, and we gave that sum's delta function a Gaussian's standard deviation of 2.9 meV, which is four spacings of the lower half of the modes. The modes have Bose–Einstein statistics, and the structure is frozen at every temperature. Anharmonicity, the long free paths of sound waves, any electrons' heat and a film's interfaces are left out.", "known_error": "It failed its check, and can read far too low. For 17 films of silicon nitride, silicon and carbon at room temperature, it gave a median 0.7 of the measured value, and 0.4 to 1.0 for eight in ten. It told them apart no better than one constant does. Hydrogenated silicon came out at a third of the measured value, and a bulk diamond-like carbon at under a tenth. Three carbon films read 0.8 to 1.5 at room temperature, and 0.4 to 0.9 at 100 K.", "cautions": ["Some of these results are doubtful; see the notes after them."], "at_300_k_w_per_m_k": 1.67, "along_x_y_and_z_at_300_k_w_per_m_k": [2.02, 1.75, 1.23], "by_temperature_w_per_m_k": {"100 K": 0.431, "150 K": 0.782, "200 K": 1.12, "250 K": 1.41, "300 K": 1.67, "400 K": 2.06, "500 K": 2.33, "600 K": 2.51}, "notes_on_the_results": {"cautions": ["In this cell, halving or doubling the Gaussian changes the value at 300 K by 15%.", "In this cell, halving or doubling the Gaussian changes the value at 100 K by 41%."]}}, "run_times": ["r²SCAN+rVV10 relaxation, perturbation theory and Allen–Feldman sums in our DFT code (128 atoms): 385 s on 16 vCPUs (AMD EPYC)."]}